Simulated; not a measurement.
{"formula": "CuScO2", "space_group": "R-3m", "property": "point defect", "of": {"defect": "interstitial Sc"}, "method": {"name": "HSE06 supercell at one k-point, with the atoms held where r²SCAN left them after a search in PBEsol, and corrected for its size", "program": "VASP 6.6.1, with our DFT code for the band gap and the permittivities, and pydefect 0.10.1 for the correction", "known_error": "This sort of defect wasn't checked systematically, but donors' levels deeper than 0.1 eV were 0.3 eV from measured ones on average, and anion vacancies' 0.5 eV."}, "notes": ["Charges from +3 to −3 were calculated, in a supercell of 60 atoms whose images lie 9.6 Å apart. There, at one mean-value k-point, away from Γ, VASP relaxed 16 defect structures with PBEsol, and then, with r²SCAN, the best at each charge that the defect held. A relaxation stops, often at its first step in the second functional, once it is predicted to gain under 4 meV more in the first or 8 meV in the second, and that gain is counted. One that runs out of steps may have up to 50 meV left. The size correction (after Kumagai and Oba) uses a static permittivity of 8.0 to 14.8 by axis.", "VASP then ran HSE06 on six of the defect's structures and on the perfect cell, with the atoms held. Those are the states that were stable in r²SCAN or might become so, and the hybrid hasn't tested any other charge. The valence-band top is the perfect cell's highest level, moved by r²SCAN's step from its k-point to the true top, and the gap of 3.6 eV is HSE06's by our DFT code.", "Where Sc has a partly filled d or f shell, its levels are less sure, since its structures and spins are r²SCAN's, and a hybrid too can misplace such a shell.", "Each charge's spin was chosen in PBEsol, at a k-point that splits degenerate levels, so a higher one may be the true one. Only its likeliest places were calculated, so a lower one may have been missed. Only the nearest neighbours are listed, so longer bonds may be left out.", "The remaining notes are on the crystal's structure and ground state.", "r²SCAN binds monovalent Cu in oxides too weakly against divalent Cu and the metal, by about 0.1 eV for each Cu atom in our test against measurement. So it makes Cu₂O unstable against CuO and Cu, though the real one is stable.", "r²SCAN puts Cu's and Ag's filled d levels too high, so such a compound's gap is typically 0.8 to 1.5 eV too narrow, and can close."], "caution": "Some of these results are doubtful; see the notes after them.", "structure": {"cell": {"a": 3.216, "c": 17.031}, "sites": [["Cu", "3a", 0, 0, 0], ["Sc", "3b", 0, 0, 0.5], ["O", "6c", 0, 0, 0.107]], "relaxed_in": "r²SCAN", "starting_structure": "a measured one from the Crystallography Open Database"}, "values": {"host_band_gap_eV": 3.6, "stable_charges": null, "transition_levels": [{"charges": "+3/+1", "above_valence_band_eV": null, "below_conduction_band_eV": null}, {"charges": "+1/0", "above_valence_band_eV": null, "below_conduction_band_eV": null}, {"charges": "0/-1", "above_valence_band_eV": null, "below_conduction_band_eV": null}, {"charges": "-1/-3", "above_valence_band_eV": null, "below_conduction_band_eV": null}]}, "ground_state": {"method": "r²SCAN", "program": "our DFT code", "energy_above_hull_meV_per_atom": 12, "magnetic_order": "none"}, "notes_on_the_results": {"notes": ["As the Fermi level rises through the gap, the defect's charge seems to go from +3 to +1, then 0, then −1, then −3. (+3/+1) isn't settled: at a charge of +2, the search for a trapped electron found only one that has at most a quarter of its orbital on any one atom, and whose depth this method can't give. Such a carrier can still be a small polaron that one atom shares with its neighbours. By r²SCAN or r²SCAN+rVV10, with the self-interaction taken out, most that we examined had over two thirds of their orbital on seven atoms. Whatever that state's energy, the charges +3 and +1 cross 2.26 eV above the valence-band top and 1.33 eV below the conduction-band bottom. The charge of +1 may not be stable at all, since the state at a charge of +2 may lie lower. (+1/0) isn't settled, and came out 2.44 eV above the valence-band top and 1.16 eV below the conduction-band bottom. (0/−1) isn't settled, and came out 2.57 eV above the valence-band top and 1.03 eV below the conduction-band bottom. (−1/−3) isn't settled, and came out 2.75 eV above the valence-band top and 0.85 eV below the conduction-band bottom. It takes more than one electron at once, but there the charge −2 lies 0.01 eV higher, so near that a negative U isn't shown.", "Counting from the valence-band top, the study from r²SCAN's energies, in the same gap, has (+3/+1) unsettled at 2.09 eV; (+1/0) at 2.32 eV; (0/−1) at 2.46 eV; (−1/−2) at 2.74 eV; (−2/−3) at 2.76 eV. Not all of that study's levels are settled.", "At a charge of +3, it has 3 O at 2.12 Å, and 3 Cu atoms have moved 0.8 Å away from it. At a charge of +1, it has 4 O at 2.06 to 2.43 Å, and 3 Cu atoms have moved 0.8 to 0.9 Å away from it. At a charge of 0, with one unpaired electron and 56% of the atoms' spin on three Cu, it has 5 O at 2.09 to 2.41 Å, and 3 Cu atoms have moved 0.8 to 0.9 Å away from it. At a charge of −1, it has 6 O at 2.11 to 2.56 Å, and 3 Cu atoms have moved 0.9 Å away from it. At a charge of −3, it has 6 O at 2.11 to 2.39 Å, and 3 Cu atoms have moved 0.9 to 1.0 Å away from it.", "HSE06 often makes so wide a gap too narrow, by a few tenths of an eV or, in the widest, by over 2 eV, so levels may lie further from one edge or both than is given, and one just inside the true gap may be missed."]}, "run_times": {"this_property": ["Our DFT code, r²SCAN single point (4 atoms, 196 k-points): 3 s on 4 vCPUs (AMD EPYC).", "Our DFT code, HSE06 single point with band energies, 2 runs (4 atoms, 196 k-points): 7 s (bands at 1 k-point) and 23 s (bands at 3 k-points) on 16 vCPUs (AMD EPYC).", "Our DFT code, r²SCAN single point with band energies (4 atoms, 432 k-points, bands at 4 k-points): 3 s on 4 vCPUs (AMD EPYC).", "Our DFT code, r²SCAN DFPT Γ-point phonons, permittivity and Born charges with their ground state (4 atoms, 338 k-points, further k-points of its own for the field's response): 13 s on 4 vCPUs (AMD EPYC).", "pydefect, finite-size charge corrections, 32 runs: 2 to 3 s each on 4 vCPUs, summing to 66 s.", "Its runs, timed or not, include those on the perfect crystal, and the semilocal search for the defect's structures."]}}